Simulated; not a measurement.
{"property": "capture of carriers at a defect's level", "host": "β-Ga₂O₃", "formula": "Ga2O3", "space_group": "C2/m", "defect": "Ge on a site of Ga next to a vacancy of Ga", "symbol": "Ge_Ga–v_Ga", "level": "(-1/-2)", "lies_on": "site 1 of Ga's 2 kinds (4 O at a mean 1.84 Å in the crystal) and site 1 of Ga's 2 kinds (4 O at a mean 1.84 Å in the crystal)", "series": ["Capture at the levels of Ge_Ga–v_Ga in β-Ga₂O₃", "Capture at the (-1/-2) level of Ge_Ga in β-Ga₂O₃, alone and with a neighbouring defect", "Capture at the (-1/-2) level of v_Ga in β-Ga₂O₃, alone and with a neighbouring defect"], "method": "Every value is calculated by DFT, and not measured, in our plane-wave PAW DFT code. Each is under its method's name: the screened hybrid HSE06; DD-r²SCAN, which is r²SCAN with a share of 1/ε∞ = 0.265 of unscreened exact exchange; the middle-range hybrid HISS; or plain r²SCAN, whose gap is too narrow. The cell has 170 sites, on r²SCAN's lattice, with one mean-value k-point and smooth cutoffs centred on 510 eV (HSE06 and HISS) and 540 eV (DD-r²SCAN and r²SCAN). Each charge's start came from a search of many sites, shapes and spins in r²SCAN and HSE06, on an earlier build, or from further HSE06 relaxations that bettered it. HSE06 relaxed those starts. To find two states that a downhill path joins, one charge's structure is then given the other charge and relaxed. Each method relaxed both states at those spins, and followed each along the line through the minima, with closed shells kept unpolarised. Lower electronic states were searched for at both minima's structures, and not at the other points. The points take a looser SCF tolerance than the default, which moved a test's energy by under 0.2 meV. Where the carrier leaves its orbital on the defect, the difference of the two curves is extended as a straight line. Levels have Kumagai and Oba's correction (Phys. Rev. B 89, 195205), and count from that method's own band edges. The ions beyond the cell are added, as a second vibration that a point charge displaces, to the relaxation energies, Huang–Rhys factors, light, barriers and cross-sections. Cross-sections follow Alkauskas, Yan and Van de Walle (Phys. Rev. B 90, 075202), on each method's anharmonic curves. All take HSE06's electron–phonon coupling with the bands within 26 meV of the edge, uncorrected for the cell's charge, and a point charge's Sommerfeld factor at HSE06's harmonic mean mass. That analysis is by our own code. There is no spin–orbit coupling, dispersion term, vibrational entropy or narrowing of the gap by vibrations.", "lab_check": {"result": "This kind missed most of the marks that were set before it was compared with measurements. Only its levels passed. The figures are HSE06's, mostly for Si, Ge and GaN, and no gate oxide or silicon nitride was checked.", "levels": "Passed in HSE06 and DD-r²SCAN, and missed in the other two. 55 of 57 were found, and missed by 0.13 eV on average (10% of the gap), and by up to 0.67. DD-r²SCAN's missed by 0.13, HISS's by 0.18 and r²SCAN's by 0.28. Differences within a host missed by 0.14 eV, which is 90% of their mean size, though those over 0.2 eV had the right sign in 93% of pairs. The only three in oxides (Ga₂O₃ and ZnO) were all about 0.4 eV too shallow (34 to 71% of their depth). HSE06's gaps of GaN and AlN are 8% too narrow, and the other hybrids' 5 to 16% too wide. Oxides' gaps may be further off.", "relaxation_energies": "Missed. 20 were too large by 0.17 eV on average (53% of the measured mean), as an offset and not a factor, and the other hybrids' were larger still. In GaN about 0.07 eV of that comes from how the measured ones are defined. Changes within a host were good to 28%, and those over 0.1 eV had the right sign in 96% of pairs. Ten phonon energies were 37% too low, largely as they leave out the ions beyond the cell.", "light": "Missed. All 16 energies were too low, by 0.45 eV on average (17%; DD-r²SCAN's missed by 12% and HISS's by 11%) and by up to 1.3 in ZnO, though changes over 0.2 eV within a host all had the right sign. Ten widths in GaN were within 11% on average, but their order was unreliable.", "cross_sections": "Missed badly. 30 of 44 got a value. The 16 that release under three times their relaxation energy were off by a median factor of 10, and by up to 10⁵. The other 14 were off by a median factor of about 6,000, and by up to 10¹⁰ or more, nearly all too low, as were all 7 at attractive centres.", "barriers": "Missed. The cross-sections' own had a value for only 11, which missed by 0.02 eV on average, or as much as their size. Of the 16 classical barriers on the curves, 8 were under 0.1 eV, and the rest were 0.12 to 2.3 eV. So a high barrier or a small cross-section here doesn't show that the real capture is slow."}, "known_error": "A random sample, of 69 levels of 25 defects, was repeated in HSE06 in a cell about twice as large, at one k-point. In gaps over 2 eV the levels moved by 0.3% of the gap on average, the relaxation energies by 1.5% of their mean and the barriers by 5% of theirs. In narrower gaps those were 1.3%, 7% and 27%, the last mostly in a few cases. Cross-sections typically moved under twofold, but at worst by over 10⁵ (in Ge). By the later, fuller set of those repeats, about one in nine distances between the minima, and one in seven Huang–Rhys factors, moved by 10% or more. Searching 26 crossings in all coordinates changed their barriers by about 20% of their mean, and lowered 5 by over 0.1 eV. In a small cell, VASP's HSE06 repeated 172 sums of the two relaxation energies to 0.3% of their mean in the wider gaps, and to 0.5% in the narrower. In one more it ended in another electronic state, and was 55% higher. A barrier that rests on an extended curve is rough. Searching 61 defects again, with three times the random moves, found a lower state at 7 of their 183 stable charges (4%).", "definitions": "Q is the mass-weighted distance along the straight line from the higher charge's minimum (x = 0) to the lower's (x = 1). A charge's relaxation energy is its energy at the other's structure above its own minimum. Its phonon energy is from the cell's curvature along Q about that minimum, and its Huang–Rhys factor counts the phonons in its relaxation. A barrier on the curves is the least classical energy at which the two states meet, with the carrier at its band's edge. Tunnelling or a crossing off the line can make a real activation energy far lower, and a repulsive centre's field adds to it. Marcus's is (released − λ)²/4λ, for the mean relaxation energy λ, where the two are within twofold. A capture is inverted if it releases more than the final charge's relaxation energy. Light's energies are vertical ones, between the level and that band's edge. They're given where they lie in the gap and both charges keep the carrier on the defect, and don't show that it glows. A width is at half height, for a Gaussian. It takes one vibration along the line for all those in the cell, and so is narrower than they would give wherever soft and stiff ones both take part. A cross-section is for direct capture by many phonons alone, into one final structure, and is the coefficient over √(3kT/m), with the density-of-states mass. It leaves out capture through excited or hydrogen-like states, other vibrations, Auger capture and light, so a real one can be far larger. The carrier is taken to be in its band, though many oxides trap holes by themselves. A host's atom between the sites, with an empty site beside it, has sometimes just swung aside by about 1 Å, with its bonds whole. A small v is a vacancy.", "notes_with_values_in_HSE06_unless_they_name_another_method": ["In this host HSE06 traps a hole with no defect, about 0.24 eV from its band's edge. So a defect binds one only by as much as its level is deeper than that.", "Some of these results are doubtful; see the notes after them."], "band_gap_eV": {"HSE06": 4.21, "DD-r²SCAN": 5.54, "HISS": 5.39, "r²SCAN": 3.02}, "level_above_valence_band_eV": {"HSE06": 1.55, "DD-r²SCAN": 2.36, "HISS": 2.2, "r²SCAN": 0.77}, "distance_between_the_minima_u½Å": {"HSE06": 2.42, "DD-r²SCAN": 2.5, "HISS": 2.56, "r²SCAN": 2.11}, "longest_move_of_an_atom_Å": {"HSE06": 0.14, "DD-r²SCAN": 0.15, "HISS": 0.15, "r²SCAN": 0.12}, "part_of_each_relaxation_energy_from_ions_beyond_the_cell_eV": 0.3, "states": [{"charge": -1, "net_spin_μB": 1, "structure_in_HSE06": "One Ge lies between the sites, with 6 O at 1.84 to 1.95 Å. A 4-fold site of Ga is empty, 1.81 Å from the Ge. A 4-fold site of Ga is empty, 1.82 Å from the Ge. The two empty sites are 3.62 Å apart.", "relaxation_is_a_rough_one_from_an_extended_curve_in": "r²SCAN", "relaxation_energy_eV": {"HSE06": 1.08, "DD-r²SCAN": 1.35, "HISS": 1.43, "r²SCAN": 0.58}, "phonon_energy_meV": {"HSE06": 36, "DD-r²SCAN": 37, "HISS": 37, "r²SCAN": 32}, "Huang_Rhys_factor": {"HSE06": 25.0, "DD-r²SCAN": 32.0, "HISS": 34.0, "r²SCAN": 13.0}}, {"charge": -2, "net_spin_μB": 0, "structure_in_HSE06": "One Ge lies between the sites, with 6 O at 1.84 to 1.94 Å. A 4-fold site of Ga is empty, 1.81 Å from the Ge. A 4-fold site of Ga is empty, 1.81 Å from the Ge. The two empty sites are 3.62 Å apart.", "relaxation_energy_eV": {"HSE06": 1.35, "DD-r²SCAN": 1.46, "HISS": 1.52, "r²SCAN": 1.1}, "phonon_energy_meV": {"HSE06": 41, "DD-r²SCAN": 42, "HISS": 42, "r²SCAN": 40}, "Huang_Rhys_factor": {"HSE06": 30.0, "DD-r²SCAN": 32.0, "HISS": 33.0, "r²SCAN": 24.0}}], "electron_capture": {"reaction": "Ge_Ga–v_Ga(-1) + e⁻ → Ge_Ga–v_Ga(-2)", "centre": "repulsive", "energy_released_eV": {"HSE06": 2.66, "DD-r²SCAN": 3.18, "HISS": 3.19, "r²SCAN": 2.25}, "Marcus's_barrier_eV": {"HSE06": 0.43, "DD-r²SCAN": 0.56, "HISS": 0.5, "r²SCAN": 0.59}, "emitted_light_eV": {"HSE06": 1.31, "DD-r²SCAN": 1.72, "HISS": 1.67, "r²SCAN": 1.15}, "its_width_at_0_K_eV": {"HSE06": 0.6, "DD-r²SCAN": 0.61, "HISS": 0.62, "r²SCAN": 0.57}, "absorbed_light_that_frees_the_carrier_eV": {"HSE06": 3.74, "DD-r²SCAN": 4.53, "HISS": 4.62}, "direct_multiphonon_cross_section_at_300_K_cm²": {"HSE06": 1.9e-20, "DD-r²SCAN": 2.5e-22, "HISS": 6e-22, "r²SCAN": 6.4e-20}, "its_range_among_the_hybrids_in_decades": 1.9, "in_HSE06": {"coupling_eV_per_u½Å": 0.045, "coupling_taken_at": "Ge_Ga–v_Ga(-1)", "Sommerfeld_factor_at_300_K": 0.029, "coefficient_at_300_K_cm³_per_s": 4.2e-13, "cross_section_cm²": {"150 K": 9.9e-22, "450 K": 1.5e-19}, "its_activation_energy_near_300_K_eV": 0.13}}, "hole_capture": {"reaction": "Ge_Ga–v_Ga(-2) + h⁺ → Ge_Ga–v_Ga(-1)", "centre": "attractive", "energy_released_eV": {"HSE06": 1.55, "DD-r²SCAN": 2.36, "HISS": 2.2, "r²SCAN": 0.77}, "barrier_rests_on_an_extended_curve_in": "HSE06, DD-r²SCAN, HISS and r²SCAN", "barrier_on_the_curves_eV": {"HSE06": 0.03, "r²SCAN": 0.02}, "Marcus's_barrier_eV": {"HSE06": 0.02, "DD-r²SCAN": 0.16, "HISS": 0.09, "r²SCAN": 0.0}, "emitted_light_eV": {"HSE06": 0.47, "DD-r²SCAN": 1.01, "HISS": 0.77}, "its_width_at_0_K_eV": {"DD-r²SCAN": 0.57, "HISS": 0.59}, "absorbed_light_that_frees_the_carrier_eV": {"HSE06": 2.9, "DD-r²SCAN": 3.82, "HISS": 3.72, "r²SCAN": 1.88}, "doubts_on_the_cross_section": "A value over 1.1e-14 cm² passes what s-wave scattering allows at 300 K, so it only shows that the capture is very fast.", "direct_multiphonon_cross_section_at_300_K_cm²": {"HSE06": 7e-14, "DD-r²SCAN": 8.1e-16, "HISS": 8.7e-15, "r²SCAN": 1e-13}, "its_range_among_the_hybrids_in_decades": 1.9, "in_HSE06": {"coupling_eV_per_u½Å": 0.01, "coupling_taken_at": "Ge_Ga–v_Ga(-1)", "Sommerfeld_factor_at_300_K": 56.0, "coefficient_at_300_K_cm³_per_s": 4.2e-07, "cross_section_cm²": {"150 K": 1.2e-13, "450 K": 5.2e-14}, "its_activation_energy_near_300_K_eV": -0.02}}, "agreement_between_methods": {"the_level_lies": {"in the gap's lower half": "HSE06, DD-r²SCAN, HISS and r²SCAN"}, "the_lower_barrier_on_the_curves_is": {"the hole's": "HSE06, DD-r²SCAN, HISS and r²SCAN"}, "the_electron's_capture_is": {"inverted": "HSE06, DD-r²SCAN, HISS and r²SCAN"}, "the_hole's_capture_is": {"inverted": "HSE06, DD-r²SCAN, HISS and r²SCAN"}, "range_of_λ_among_the_hybrids_as_percent_of_its_mean": 19}, "atoms_in_HSE06": {"orbital_that_takes_the_carrier": "By Löwdin's projections at x = 0.5 and one k-point, which can make like atoms differ, it has 73% on O7 (mostly p), 5% on O9 (mostly p) and 5% on O11 (mostly p), and 4% on the half of the atoms that is furthest from the defect.", "bonds_and_near_distances_that_change_most_Å_from_-1_to_-2": ["O7–Ga3 2.071 → 1.929", "Ga2–O7 2.051 → 1.919", "Ga1–O7 2.011 → 1.879", "Ga1–O12 1.919 → 1.998", "O14–Ga3 1.911 → 1.986", "Ga2–O13 1.912 → 1.981", "O1–O7 3.124 → 3.165", "O7–O2 3.117 → 3.155", "O1–O2 2.766 → 2.796"], "shortest_distances_between_a_vacancy's_neighbours_Å": ["O–O 2.77 → 2.80 (3.04 in the perfect crystal)", "O–O 2.78 → 2.79 (2.95 in the perfect crystal)", "O–O 2.78 → 2.79 (2.95 in the perfect crystal)", "O–O 2.79 → 2.79 (2.95 in the perfect crystal)", "O–O 2.79 → 2.79 (2.95 in the perfect crystal)", "O–O 2.80 → 2.80 (3.04 in the perfect crystal)"], "columns": "atom | place at x = 0, in Å from the defect's middle | move to x = 1, in Å | moments at x = 0 and 1, in μB | Bader charges likewise", "nearest_atoms": ["Ge1 | 0.00 0.00 0.00 | 0.00 0.00 -0.01 | 0.00 0.00 | 2.58 2.58", "O1 | 0.32 -1.38 -1.32 | -0.02 -0.02 0.02 | 0.01 0.00 | -1.33 -1.33", "O2 | 0.33 1.38 -1.32 | -0.03 0.01 0.01 | 0.01 0.00 | -1.32 -1.33", "O3 | -0.30 -1.39 1.30 | 0.00 0.00 0.01 | 0.00 0.00 | -1.33 -1.33", "O4 | -0.29 1.41 1.29 | 0.00 0.00 0.01 | 0.00 0.00 | -1.33 -1.33", "O5 | 1.73 0.00 0.64 | -0.01 -0.01 0.01 | 0.00 0.00 | -1.32 -1.32", "O6 | -1.71 0.01 -0.66 | -0.01 0.00 0.01 | 0.00 0.00 | -1.32 -1.32", "O7 | 2.83 0.00 -2.57 | 0.00 0.00 -0.01 | 0.81 0.00 | -0.78 -1.31", "O8 | -2.83 -0.01 2.58 | 0.01 0.01 -0.01 | 0.00 0.00 | -1.31 -1.31", "Ga1 | 4.65 0.00 -1.72 | -0.14 0.01 -0.03 | 0.01 0.00 | 2.05 2.04", "Ga2 | 2.89 -1.56 -3.89 | 0.02 0.11 0.06 | 0.01 0.00 | 2.04 2.04", "Ga3 | 2.88 1.59 -3.90 | 0.02 -0.12 0.07 | 0.01 0.00 | 2.05 2.04", "O9 | 4.77 1.51 -3.17 | 0.05 0.08 0.00 | 0.04 0.00 | -1.33 -1.36", "O10 | 4.79 -1.52 -3.19 | 0.05 -0.07 0.00 | 0.03 0.00 | -1.33 -1.35", "O11 | 3.20 0.02 -5.01 | 0.05 0.00 -0.08 | 0.04 0.00 | -1.32 -1.35", "O12 | 6.55 0.01 -1.44 | -0.06 0.00 -0.01 | 0.00 0.00 | -1.34 -1.34", "O13 | 3.24 -3.06 -5.03 | -0.02 0.04 0.03 | 0.00 0.00 | -1.34 -1.34", "O14 | 3.20 3.10 -5.03 | -0.02 -0.05 0.03 | 0.00 0.00 | -1.34 -1.34"]}, "curves_in_HSE06": {"columns": "x | Q in u½Å | the cell's energy in eV above its own minimum, of Ge_Ga–v_Ga(-1) | of Ge_Ga–v_Ga(-2). Brackets mark a point that the curve leaves out, as one charge's electrons are changing their state there or before it, and a dash one that wasn't obtained.", "points": ["-1.73 | -4.17 | 2.593 | 6.608", "-1.26 | -3.04 | 1.394 | 4.782", "-0.82 | -1.98 | 0.596 | 3.235", "-0.39 | -0.95 | 0.139 | 1.976", "0.00 | 0.00 | 0.000 | 1.054", "0.25 | 0.60 | 0.057 | 0.606", "0.50 | 1.21 | 0.226 | 0.275", "0.75 | 1.81 | 0.498 | 0.070", "1.00 | 2.42 | (0.784) | 0.000", "1.35 | 3.27 | (0.974) | 0.150", "1.70 | 4.12 | – | 0.614", "2.05 | 4.95 | – | 1.415", "2.40 | 5.80 | – | 2.619"]}, "host_crystal": {"primitive_cell_Å": ["0.0000 3.0398 0.0000", "-1.3888 0.0000 5.6410", "6.1283 -1.5199 0.0022"], "supercell_matrix": [[-2, -2, -1], [-4, 1, 0], [1, -1, -2]], "nearest_image_Å": 12.6, "means_over_directions_in_r²SCAN": {"optical_permittivity": 3.78, "static_permittivity": 11.0, "mean_longitudinal_optical_phonon_meV": 80}, "masses_of_one_band_and_valley_in_HSE06": {"electron": {"density_of_states": 0.27, "harmonic_mean": 0.27}, "hole": {"density_of_states": 3.7, "harmonic_mean": 3.6}}}, "notes_on_the_results": {"notes_with_values_in_HSE06_unless_they_name_another_method": ["In Ge_Ga–v_Ga(-1), Ge has left its site.", "Ge_Ga–v_Ga(-1) is never the lowest charge (a negative U), by at least 0.05 eV: +1 and -2 are equal at 1.60 eV from the valence band's edge.", "In Ge_Ga–v_Ga(-2), Ge has left its site.", "In HSE06 the carrier changes its orbital on the defect between the minima. The curves keep to one orbital, so barriers beyond that change are less sure."]}, "run_times": ["HSE06 relaxation and search for lower electronic states in our DFT code, 3 runs (169 atoms): 20 to 31 s each on one H100.", "HSE06 in our DFT code: both charges' relaxations, the points of both curves, and the searches for lower electronic states (169 atoms): 202 s on one H100.", "HSE06 relaxation of the perfect supercell, and band edges in the primitive cell, in our DFT code (170 atoms): 19 s on one H200.", "HSE06 electron–phonon couplings with the band edges in our DFT code (169 atoms): 169 s on one H100.", "DD-r²SCAN in our DFT code: both charges' relaxations, the points of both curves, and the searches for lower electronic states (169 atoms): 245 s on one H100.", "DD-r²SCAN relaxation of the perfect supercell, and band edges in the primitive cell, in our DFT code (170 atoms): 17 s on one H200.", "HISS in our DFT code: both charges' relaxations, the points of both curves, and the searches for lower electronic states (169 atoms): 287 s on one H100.", "HISS relaxation of the perfect supercell, and band edges in the primitive cell, in our DFT code (170 atoms): 51 s on one H200.", "r²SCAN in our DFT code: both charges' relaxations, the points of both curves, and the searches for lower electronic states (169 atoms): 957 s on 32 vCPUs (Intel Xeon 6975P-C).", "r²SCAN relaxation of the perfect supercell, and band edges in the primitive cell, in our DFT code (170 atoms): 20 s on 32 vCPUs (AMD EPYC)."]}